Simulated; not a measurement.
{"material": "amorphous Zn₅₀Hf₂₅Mg₂₅ oxide", "nominal_atomic_percent": {"Hf": 11.11, "Mg": 11.11, "O": 55.56, "Zn": 22.22}, "how_its_cells_were_made": "The learned potential PET-MAD-S 1.6 cooled 6 melts of about 99 atoms (starting temperature 3700 to 4200 K) at 82 to 270 K/ps, with its pressure corrected to DFT's, to 45% of their starting temperature, and then to 300 K in a few ps. VASP, in r²SCAN+rVV10 without spin, then relaxed each glass's atoms and volume at 0 K. Springs kept the hot anions from pairing. So fast a quench leaves more disorder than a real glass has, and the composition may really crystallise or unmix.", "cell": "Number 1 of 6. One cell's values scatter about the glass's.", "atoms_in_the_cell": {"Hf": 11, "Mg": 11, "O": 55, "Zn": 22}, "structure": {"method": "A learned potential's quench, last relaxed in r²SCAN+rVV10 by our DFT code.", "cubic_cell_side_angstrom": 10.635, "positions_angstrom": {"Hf": [[7.24, 9.59, 9.18], [9.42, 3.5, 0.55], [4.11, 2.42, 4.91], [3.51, 4.85, 7.95], [0.54, 9.56, 8.67], [8.96, 5.4, 5.5], [3.38, 1.32, 8.68], [3.08, 10.02, 4.24], [5.62, 10.6, 6.69], [0.42, 4.94, 8.7], [1.33, 4.59, 5.64]], "Mg": [[1.41, 2.04, 0.42], [8.82, 10.48, 6.56], [2.08, 7.35, 9.73], [1.15, 1.6, 6.7], [5.94, 4.59, 1.33], [6.98, 1.32, 0.91], [7.47, 5.34, 8.67], [3.98, 2.14, 1.7], [4.16, 8.5, 8.37], [0.93, 3.23, 2.98], [1.02, 7.6, 6.59]], "O": [[9.16, 5.05, 9.77], [4.61, 4.05, 6.25], [1.29, 9.13, 10.57], [8.3, 6.54, 3.88], [0.15, 6.38, 5.11], [1.79, 5.85, 7.23], [2.01, 8.35, 4.94], [3.97, 1.06, 3.42], [2.33, 5.36, 9.71], [9.8, 1.59, 7.06], [10.38, 3.81, 4.51], [7.22, 9.56, 5.69], [10.42, 9.22, 6.73], [8.32, 2.08, 10.34], [9.33, 7.54, 1.37], [6.08, 1.51, 5.39], [0.02, 4.7, 1.79], [9.22, 9.54, 9.22], [5.2, 3.63, 3.46], [7.16, 3.44, 8.13], [3.92, 8.04, 10.36], [7.33, 0.49, 7.84], [2.84, 5.76, 4.71], [7.65, 1.34, 2.71], [3.09, 1.01, 0.13], [7.34, 7.63, 10.05], [2.41, 3.27, 1.62], [10.46, 9.46, 3.02], [7.88, 4.27, 1.81], [1.86, 6.83, 1.8], [3.24, 9.2, 2.41], [1.46, 0.7, 8.47], [4.1, 3.13, 8.93], [5.38, 6.47, 1.86], [4.7, 10.52, 8.63], [0.42, 3.29, 9.92], [6.67, 10.17, 0.31], [10.11, 4.59, 6.98], [5.5, 6.86, 4.95], [5.61, 2.67, 0.8], [9.26, 0.53, 4.69], [1.9, 3.43, 7.32], [4.28, 6.64, 7.6], [5.94, 5.15, 9.97], [6.07, 8.69, 7.81], [2.19, 8.54, 8.04], [7.81, 3.74, 5.1], [7.24, 8.97, 2.97], [0.19, 7.04, 9.0], [3.82, 1.3, 6.63], [7.86, 6.24, 6.92], [4.4, 9.39, 5.6], [10.53, 1.97, 1.71], [2.27, 3.13, 4.57], [1.65, 0.51, 5.06]], "Zn": [[5.92, 3.2, 9.61], [6.44, 3.24, 6.41], [4.71, 5.17, 4.5], [3.73, 7.43, 1.83], [0.52, 8.39, 1.52], [9.6, 0.72, 2.77], [0.25, 9.86, 4.92], [8.55, 2.07, 8.42], [9.26, 7.12, 10.08], [7.56, 8.65, 1.15], [6.71, 7.66, 6.29], [7.14, 3.1, 3.35], [3.13, 9.78, 0.54], [6.38, 7.28, 3.35], [1.85, 4.98, 0.98], [9.14, 5.76, 2.29], [9.31, 2.39, 5.34], [7.22, 0.04, 4.08], [5.52, 6.93, 10.42], [9.02, 8.29, 3.45], [3.75, 7.36, 5.78], [1.54, 6.88, 3.72]]}}, "density": {"method": "The volume that VASP's r²SCAN+rVV10 gave after the learned potential's quench.", "known_error": "It was 4% from the measured density (root mean square) in 45 oxide glasses and dense films.", "g_per_cm3": 6.28}, "thermal_conductivity": {"method": "Calculated by the harmonic theory of Allen and Feldman, in r²SCAN+rVV10 without spin, by our plane-wave PAW DFT code. That relaxed the cell's atoms again at its volume, to 0.003 eV/Å, and found its force constants by perturbation theory, at 500 eV and Γ. They were interpolated to 4×4×4 wavevectors, with the long-ranged forces of the Born charges. A mode's diffusivity sums its couplings to the others by the heat flux, and we gave that sum's delta function a Gaussian's standard deviation of 1.1 meV, which is four spacings of the lower half of the modes. The modes have Bose–Einstein statistics, and the structure is frozen at every temperature. Anharmonicity, the long free paths of sound waves, any electrons' heat and a film's interfaces are left out.", "known_error": "It usually reads low, and it failed its check on films. For about 55 bulk oxide glasses at room temperature, it gave a median 0.8 of the measured value, and 0.65 to 1.1 for eight in ten. About a quarter of those were measured as diffusivities, which we multiplied by our own heat capacities. For 19 oxide and nitride films the median was 0.8 too, but that range was 0.5 to 1.6, and it predicted the changes between one laboratory's films no better than assuming none. In–Zn and In–Ga–Zn oxides read 0.45 to 0.75, and no oxide of Hf or Zr could be checked. Other temperatures are nearly unchecked, and the cold values can be much lower still, as Si₃N₄'s was at 100 K.", "at_300_k_w_per_m_k": 0.811, "along_x_y_and_z_at_300_k_w_per_m_k": [0.774, 0.832, 0.828], "by_temperature_w_per_m_k": {"100 K": 0.415, "150 K": 0.568, "200 K": 0.679, "250 K": 0.757, "300 K": 0.811, "400 K": 0.877, "500 K": 0.913, "600 K": 0.934}}, "dielectric_response": {"method": "Perturbation theory in r²SCAN+rVV10 by our DFT code, on a shifted 2×2×2 mesh, with the ions' part from the harmonic modes at Γ. One soft mode can dominate that part in a cell.", "known_error": "These weren't themselves checked against measurements. In 356 oxide cells both constants were a median 2% above those of a method in VASP, whose static constant erred by about 25% against measured oxides. That one was 1.6 to 1.8 times too high for five of nine films with much La or Zr, and only 0.4 to 0.6 of the four highest measured constants, those of Nb₂O₅, SrTa₂O₆, LaLuO₃ and a bismuth borate.", "electronic_dielectric_constant": 3.85, "static_dielectric_constant": 14.0, "mean_born_charges_e": {"Hf": 4.65, "Mg": 2.06, "O": -2.17, "Zn": 2.07}}, "notes_on_the_results": {"remarks": ["1 of the 6 melts showed Bragg peaks at first, and ended amorphous only when cooled again, faster."]}, "run_times": ["r²SCAN+rVV10 relaxation, perturbation theory with a field and Allen–Feldman sums in our DFT code (99 atoms): 577 s on 16 vCPUs (AMD EPYC)."]}